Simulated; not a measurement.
{"formula": "Na3Mg2CoO6", "space_group": "C2/m", "property": "band gap", "method": {"name": "HSE06, without phonons or spin–orbit coupling", "program": "dft", "known_error": "In our tests on 44 magnetic insulators of 3d metals, HSE06 missed the measured gap, mostly an edge of absorption, by 0.7 eV on average, and was usually too wide."}, "notes": ["Whether the gap is direct is judged in the zone of the magnetic cell, which is twice as large as the crystal's primitive cell and folds its bands.", "The remaining notes are on the crystal's structure and ground state.", "r²SCAN+U can choose the wrong magnetic order, or give one to a crystal that really has none."], "structure": {"cell": {"a": 5.155, "b": 8.973, "c": 5.571, "beta": 108.13}, "sites": [["Na", "2a", 0, 0, 0], ["Na", "4g", 0, 0.3323, 0], ["Mg", "4h", 0, 0.1674, 0.5], ["Co", "2d", 0, 0.5, 0.5], ["O", "4i", 0.2629, 0, 0.6952], ["O", "8j", 0.2209, 0.3458, 0.7005]], "relaxed_in": "r²SCAN+U (U = 2.3 eV on Co)", "starting_structure": "a calculated one from the Alexandria database"}, "values": {"band_gap_eV": 2.13, "gap_type": "indirect", "least_direct_gap_eV": 2.17, "sizes_of_the_largest_moments_within_atomic_spheres_μB": {"Co": 2.0}}, "ground_state": {"method": "r²SCAN+U", "program": "dft", "energy_above_hull_meV_per_atom": 37, "band_gap_eV": 1.07, "magnetic_order": "antiferromagnetic"}, "run_times": {"this_property": ["HSE06 single point with band energies (24 atoms, 32 k-points, bands at 4 k-points, spin-polarised): 1.8 min on 16 vCPUs (Intel Xeon)."]}}